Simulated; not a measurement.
{"property": "capture of carriers at a defect's level", "host": "SiGe, ordered as zinc blende (the real alloy is random)", "formula": "SiGe", "space_group": "F-43m", "defect": "Pd on a site of Si", "symbol": "Pd_Si", "level": "(+1/0)", "series": ["Capture at the levels of Pd_Si in SiGe, ordered as zinc blende (the real alloy is random)", "Capture at the (+1/0) level of Pd_Si in SiGe, ordered as zinc blende (the real alloy is random), alone and with a neighbouring defect", "Capture at the (+1/0) level of defects on a site of Si in SiGe, ordered as zinc blende (the real alloy is random)", "Capture at the (+1/0) level of Pd on a group-IV site, in several hosts"], "method": "Every value is calculated by DFT, and not measured, in our plane-wave PAW DFT code. Each is under its method's name: the screened hybrid HSE06; DD-r²SCAN, which is r²SCAN with a share of 1/ε∞ = 0.081 of unscreened exact exchange; the middle-range hybrid HISS; or plain r²SCAN, whose gap is too narrow. The cell has 216 sites, on r²SCAN's lattice, with a shifted 2×2×2 k-mesh and smooth cutoffs centred on 360 eV (HSE06 and HISS) and 390 eV (DD-r²SCAN and r²SCAN). The defect's runs and the band edges take large frozen cores for Ge. Each charge's start came from a search of many sites, shapes and spins in r²SCAN and HSE06. HSE06 relaxed those starts. To find two states that a downhill path joins, one charge's structure is then given the other charge and relaxed. Each method relaxed both states at those spins, and followed each along the line through the minima, with closed shells kept unpolarised. Lower electronic states were searched for at both minima's structures, and not at the other points. The points take a looser SCF tolerance than the default, which moved a test's energy by under 0.2 meV. Where the carrier leaves its orbital on the defect, the difference of the two curves is extended as a straight line. Levels have Kumagai and Oba's correction (Phys. Rev. B 89, 195205), and count from that method's own band edges. Cross-sections follow Alkauskas, Yan and Van de Walle (Phys. Rev. B 90, 075202), on each method's anharmonic curves. All take HSE06's electron–phonon coupling with the bands within 26 meV of the edge, uncorrected for the cell's charge, and a point charge's Sommerfeld factor at HSE06's harmonic mean mass. That analysis is by our own code. There is no spin–orbit coupling, dispersion term, vibrational entropy or narrowing of the gap by vibrations.", "lab_check": {"result": "This kind missed most of the marks that were set before it was compared with measurements. Only its levels passed. The figures are HSE06's, mostly for Si, Ge and GaN, and no gate oxide or silicon nitride was checked.", "levels": "Passed in HSE06 and DD-r²SCAN, and missed in the other two. 55 of 57 were found, and missed by 0.13 eV on average (10% of the gap), and by up to 0.67. DD-r²SCAN's missed by 0.13, HISS's by 0.18 and r²SCAN's by 0.28. Differences within a host missed by 0.14 eV, which is 90% of their mean size, though those over 0.2 eV had the right sign in 93% of pairs. The only three in oxides (Ga₂O₃ and ZnO) were all about 0.4 eV too shallow (34 to 71% of their depth). HSE06's gaps of GaN and AlN are 8% too narrow, and the other hybrids' 5 to 16% too wide. Oxides' gaps may be further off.", "relaxation_energies": "Missed. 20 were too large by 0.17 eV on average (53% of the measured mean), as an offset and not a factor, and the other hybrids' were larger still. In GaN about 0.07 eV of that comes from how the measured ones are defined. Changes within a host were good to 28%, and those over 0.1 eV had the right sign in 96% of pairs. Ten phonon energies were 37% too low, largely as they leave out the ions beyond the cell.", "light": "Missed. All 16 energies were too low, by 0.45 eV on average (17%; DD-r²SCAN's missed by 12% and HISS's by 11%) and by up to 1.3 in ZnO, though changes over 0.2 eV within a host all had the right sign. Ten widths in GaN were within 11% on average, but their order was unreliable.", "cross_sections": "Missed badly. 30 of 44 got a value. The 16 that release under three times their relaxation energy were off by a median factor of 10, and by up to 10⁵. The other 14 were off by a median factor of about 6,000, and by up to 10¹⁰ or more, nearly all too low, as were all 7 at attractive centres.", "barriers": "Missed. The cross-sections' own had a value for only 11, which missed by 0.02 eV on average, or as much as their size. Of the 16 classical barriers on the curves, 8 were under 0.1 eV, and the rest were 0.12 to 2.3 eV. So a high barrier or a small cross-section here doesn't show that the real capture is slow."}, "known_error": "A random sample, of 69 levels of 25 defects, was repeated in HSE06 in a cell about twice as large, at one k-point. In gaps over 2 eV the levels moved by 0.3% of the gap on average, the relaxation energies by 1.5% of their mean and the barriers by 5% of theirs. In narrower gaps those were 1.3%, 7% and 27%, the last mostly in a few cases. Cross-sections typically moved under twofold, but at worst by over 10⁵ (in Ge). By the later, fuller set of those repeats, about one in nine distances between the minima, and one in seven Huang–Rhys factors, moved by 10% or more. Searching 26 crossings in all coordinates changed their barriers by about 20% of their mean, and lowered 5 by over 0.1 eV. In a small cell, VASP's HSE06 repeated 172 sums of the two relaxation energies to 0.3% of their mean in the wider gaps, and to 0.5% in the narrower. In one more it ended in another electronic state, and was 55% higher. A barrier that rests on an extended curve is rough. Searching 47 defects again, with three times the random moves, found a state that was over 0.1 eV lower at 5 of their 154 stable charges (3%), all in oxides.", "definitions": "Q is the mass-weighted distance along the straight line from the higher charge's minimum (x = 0) to the lower's (x = 1). A charge's relaxation energy is its energy at the other's structure above its own minimum. Its phonon energy is from the cell's curvature along Q about that minimum, and its Huang–Rhys factor counts the phonons in its relaxation. A barrier on the curves is the least classical energy at which the two states meet, with the carrier at its band's edge. Tunnelling or a crossing off the line can make a real activation energy far lower, and a repulsive centre's field adds to it. Marcus's is (released − λ)²/4λ, for the mean relaxation energy λ, where the two are within twofold. A capture is inverted if it releases more than the final charge's relaxation energy. Light's energies are vertical ones, between the level and that band's edge. They're given where they lie in the gap and both charges keep the carrier on the defect, and don't show that it glows. A width is at half height, for a Gaussian. It takes one vibration along the line for all those in the cell, and so is narrower than they would give wherever soft and stiff ones both take part. A cross-section is for direct capture by many phonons alone, into one final structure, and is the coefficient over √(3kT/m), with the density-of-states mass. It leaves out capture through excited or hydrogen-like states, other vibrations, Auger capture and light, so a real one can be far larger. The carrier is taken to be in its band, though many oxides trap holes by themselves. A host's atom between the sites, with an empty site beside it, has sometimes just swung aside by about 1 Å, with its bonds whole. A small v is a vacancy.", "notes_with_values_in_HSE06_unless_they_name_another_method": ["Some of these results are doubtful; see the notes after them."], "band_gap_eV": {"HSE06": 1.09, "DD-r²SCAN": 1.1, "HISS": 1.35, "r²SCAN": 0.77}, "level_above_valence_band_eV": {"HSE06": 0.22, "DD-r²SCAN": 0.25, "HISS": 0.35, "r²SCAN": 0.15}, "distance_between_the_minima_u½Å": {"HSE06": 2.46, "DD-r²SCAN": 2.29, "HISS": 4.42, "r²SCAN": 3.62}, "longest_move_of_an_atom_Å": {"HSE06": 0.11, "DD-r²SCAN": 0.1, "HISS": 0.19, "r²SCAN": 0.15}, "states": [{"charge": 1, "net_spin_μB": 1, "structure_in_HSE06": "One Pd lies on a 4-fold site of Si, with 4 Ge at 2.44 to 2.45 Å.", "relaxation_energy_eV": {"HSE06": 0.13, "DD-r²SCAN": 0.11, "HISS": 0.16, "r²SCAN": 0.1}, "phonon_energy_meV": {"HSE06": 13, "DD-r²SCAN": 13, "HISS": 10, "r²SCAN": 8}, "Huang_Rhys_factor": {"HSE06": 9.4, "DD-r²SCAN": 8.3, "HISS": 16.0, "r²SCAN": 12.0}}, {"charge": 0, "net_spin_μB": 0, "structure_in_HSE06": "One Pd lies on a 4-fold site of Si, with 4 Ge at 2.42 Å.", "relaxation_energy_eV": {"HSE06": 0.13, "DD-r²SCAN": 0.12, "HISS": 0.24, "r²SCAN": 0.1}, "phonon_energy_meV": {"HSE06": 14, "DD-r²SCAN": 14, "HISS": 12, "r²SCAN": 12}, "Huang_Rhys_factor": {"HSE06": 9.7, "DD-r²SCAN": 8.5, "HISS": 19.0, "r²SCAN": 8.7}}], "electron_capture": {"reaction": "Pd_Si(+1) + e⁻ → Pd_Si(0)", "centre": "attractive", "energy_released_eV": {"HSE06": 0.87, "DD-r²SCAN": 0.85, "HISS": 1.0, "r²SCAN": 0.63}, "barrier_on_the_curves_eV": {"HSE06": "not found, as too few points count", "DD-r²SCAN": "not found, as too few points count", "HISS": "not found, as the level stops moving", "r²SCAN": "not found, as the level stops moving"}, "Marcus's_barrier_eV": {"HSE06": 1.06, "DD-r²SCAN": 1.19, "HISS": 0.81, "r²SCAN": 0.69}, "emitted_light_eV": {"HSE06": 0.74, "DD-r²SCAN": 0.73, "HISS": 0.76, "r²SCAN": 0.52}, "its_width_at_0_K_eV": {"HSE06": 0.1, "DD-r²SCAN": 0.09}, "absorbed_light_that_frees_the_carrier_eV": {"HSE06": 0.99, "DD-r²SCAN": 0.96, "HISS": 1.16, "r²SCAN": 0.73}, "no_cross_section": "The curves give none."}, "hole_capture": {"reaction": "Pd_Si(0) + h⁺ → Pd_Si(+1)", "centre": "neutral", "energy_released_eV": {"HSE06": 0.22, "DD-r²SCAN": 0.25, "HISS": 0.35, "r²SCAN": 0.15}, "barrier_rests_on_an_extended_curve_in": "HSE06, DD-r²SCAN, HISS and r²SCAN", "barrier_on_the_curves_eV": {"HSE06": 0.02, "DD-r²SCAN": 0.05, "HISS": 0.08, "r²SCAN": 0.01}, "Marcus's_barrier_eV": {"HSE06": 0.02, "DD-r²SCAN": 0.04, "HISS": 0.03, "r²SCAN": 0.01}, "emitted_light_eV": {"HSE06": 0.1, "DD-r²SCAN": 0.14, "HISS": 0.19}, "its_width_at_0_K_eV": {"DD-r²SCAN": 0.09, "HISS": 0.09}, "absorbed_light_that_frees_the_carrier_eV": {"HSE06": 0.36, "DD-r²SCAN": 0.36, "HISS": 0.59, "r²SCAN": 0.25}, "doubts_on_the_cross_section": "A value over 9.2e-14 cm² passes what s-wave scattering allows at 300 K, so it only shows that the capture is very fast.", "direct_multiphonon_cross_section_at_300_K_cm²": {"HSE06": 3.4e-14, "DD-r²SCAN": 1.7e-14, "HISS": 1.4e-14, "r²SCAN": 1e-13}, "its_range_among_the_hybrids_in_decades": 0.4, "in_HSE06": {"coupling_eV_per_u½Å": 0.022, "coupling_taken_at": "Pd_Si(+1)", "Sommerfeld_factor_at_300_K": 1.0, "coefficient_at_300_K_cm³_per_s": 5.8e-07, "cross_section_cm²": {"150 K": 3.2e-14, "450 K": 3e-14}, "its_activation_energy_near_300_K_eV": 0.0}}, "agreement_between_methods": {"the_level_lies": {"in the gap's lower half": "HSE06, DD-r²SCAN, HISS and r²SCAN"}, "the_electron's_capture_is": {"inverted": "HSE06, DD-r²SCAN, HISS and r²SCAN"}, "the_hole's_capture_is": {"inverted": "HSE06, DD-r²SCAN, HISS and r²SCAN"}, "range_of_λ_among_the_hybrids_as_percent_of_its_mean": 57}, "atoms_in_HSE06": {"orbital_that_takes_the_carrier": "By Löwdin's projections at x = 0.5 and one k-point, which can make like atoms differ, it has 15% on Ge3 (mostly p), 12% on Pd1 (mostly d), 10% on Ge2 (mostly p), 10% on Ge4 (mostly p) and 6% on Ge1 (mostly p), and 11% on the half of the atoms that is furthest from the defect.", "bonds_and_near_distances_that_change_most_Å_from_+1_to_0": ["Ge3–Si4 2.427 → 2.456", "Ge4–Si3 2.427 → 2.456", "Ge3–Pd1 2.445 → 2.416", "Si2–Ge2 2.428 → 2.456", "Ge1–Si1 2.428 → 2.456", "Ge4–Pd1 2.445 → 2.417"], "columns": "atom | place at x = 0, in Å from the defect's middle | move to x = 1, in Å | moments at x = 0 and 1, in μB", "nearest_atoms": ["Pd1 | 0.00 0.00 0.00 | 0.00 0.01 0.00 | 0.20 0.00", "Ge1 | 1.38 -1.36 1.49 | -0.07 0.06 0.06 | 0.09 0.00", "Ge2 | -1.38 -1.36 -1.49 | 0.07 0.06 -0.06 | 0.09 0.00", "Ge3 | -1.37 1.39 1.48 | 0.06 -0.06 0.07 | 0.08 0.00", "Ge4 | 1.37 1.39 -1.48 | -0.06 -0.06 -0.07 | 0.08 0.00", "Si1 | 2.73 -2.72 0.00 | -0.05 0.05 0.03 | 0.00 0.00", "Si2 | -2.73 -2.72 0.00 | 0.05 0.05 -0.03 | 0.00 0.00", "Si3 | 2.73 2.74 0.01 | -0.05 -0.05 -0.03 | 0.00 0.00", "Si4 | -2.73 2.74 -0.01 | 0.05 -0.05 0.03 | 0.00 0.00"]}, "curves_in_HSE06": {"columns": "x | Q in u½Å | the cell's energy in eV above its own minimum, of Pd_Si(+1) | of Pd_Si(0). Brackets mark a point that the curve leaves out, as one charge's electrons are changing their state there or before it, and a dash one that wasn't obtained.", "points": ["-4.88 | -11.98 | (2.603) | –", "-3.84 | -9.44 | (1.457) | –", "-1.04 | -2.56 | (0.100) | (0.431)", "0.00 | 0.00 | 0.000 | 0.131", "0.25 | 0.61 | 0.008 | 0.074", "0.50 | 1.23 | 0.032 | 0.033", "0.75 | 1.84 | 0.071 | 0.008", "1.00 | 2.46 | 0.125 | 0.000", "2.03 | 4.97 | (0.472) | 0.140", "3.12 | 7.67 | (1.004) | 0.597", "4.26 | 10.47 | – | 1.393", "5.49 | 13.47 | – | 2.593"]}, "host_crystal": {"primitive_cell_Å": ["2.7734 -2.7734 0.0000", "-2.7734 0.0000 -2.7734", "2.7734 2.7734 0.0000"], "supercell_matrix": [[3, 6, 3], [3, 0, 3], [3, 0, -3]], "nearest_image_Å": 16.6, "means_over_directions_in_HSE06": {"optical_permittivity": 12.37, "static_permittivity": 12.4}, "masses_of_one_band_and_valley_in_HSE06": {"electron": {"density_of_states": 0.33, "harmonic_mean": 0.26}, "hole": {"density_of_states": 0.46, "harmonic_mean": 0.16}}}, "notes_on_the_results": {"notes_with_values_in_HSE06_unless_they_name_another_method": ["The search for starts, in HSE06 or r²SCAN, met a state a little under its own lowest Pd_Si(0), at this charge or another, in which the host had rearranged further or another defect had formed. That state wasn't taken as a start.", "In the search for starts Pd_Si(0) had another spin within 0.1 eV, so its spin is undecided.", "At the other charge's structure Pd_Si(0) has a lower electronic state than the one whose values are given: by 0.06 eV in HISS (net spin 0 μB).", "In HISS and r²SCAN the level stops moving along the line before it reaches the conduction band. An excited state, which an extended curve may follow, or other motions could still take it there, so this doesn't show that electrons are captured slowly.", "In HISS the carrier changes its orbital on the defect between the minima. The curves keep to one orbital, so barriers beyond that change are less sure."]}, "run_times": ["HSE06 relaxation and search for lower electronic states in our DFT code, 3 runs (216 atoms): 39 to 50 s each on one H200.", "HSE06 in our DFT code: both charges' relaxations, the points of both curves, and the searches for lower electronic states (216 atoms): 480 s on one H200.", "HSE06 relaxation of the perfect supercell, and band edges in the primitive cell, in our DFT code (216 atoms): 20 s on one H200.", "HSE06 electron–phonon couplings with the band edges in our DFT code (216 atoms): 288 s on one H200.", "DD-r²SCAN in our DFT code: both charges' relaxations, the points of both curves, and the searches for lower electronic states (216 atoms): 581 s on one H200.", "DD-r²SCAN relaxation of the perfect supercell, and band edges in the primitive cell, in our DFT code (216 atoms): 28 s on one H200.", "HISS in our DFT code: both charges' relaxations, the points of both curves, and the searches for lower electronic states (216 atoms): 531 s on one H100.", "HISS relaxation of the perfect supercell, and band edges in the primitive cell, in our DFT code (216 atoms): 24 s on one H200.", "r²SCAN in our DFT code: both charges' relaxations, the points of both curves, and the searches for lower electronic states (216 atoms): 4,066 s on 32 vCPUs (Intel Xeon).", "r²SCAN relaxation of the perfect supercell, and band edges in the primitive cell, in our DFT code (216 atoms): 45 s on 32 vCPUs (AMD EPYC)."]}